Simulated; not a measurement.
{"fragment": "Al(Me-amd)I", "formula": "AlC4H9N2I", "abbreviations": {"Me-amd": "N,N'-dimethylacetamidinate, C4H9N2"}, "face": "NiAl(100)", "about": "Part of a network of reactions for the thermal atomic layer deposition of NiAl on itself. The slab was cut from the crystal at rev-vdW-DF2's lattice (a = 2.881 Å), and is 8.6 Å thick, with its lowest 57% of atoms held and Al outermost. In rev-vdW-DF2 its surface energy is 26% above that of the lowest face that was tried, (110), at chemical potentials midway between those of the film's equilibria with its two neighbouring solids. In rev-vdW-DF2's tests of this slab with Cl, CO and an adatom, a finer k-mesh than the energies' moved an energy of adsorption by up to 0.02 eV (1.4%), a wider cell (where the site was the same) by 0.007 eV (0.4%), and more held layers by 0.03 eV (1.9%), where the percentages are of those energies' mean size.", "method": "Plane-wave PAW DFT. rev-vdW-DF2 made the structures and vibrations, from starts that learned potentials proposed, and r²SCAN+rVV10, optB88-vdW and RPBE are single points on those structures. optB88-vdW is close kin to rev-vdW-DF2, so their agreement shows little, and RPBE has no dispersion, so it binds large fragments too weakly. A star marks what is adsorbed. Each fragment is alone in its cell on a clean face, where a film that grows is crowded and rough. Energies are electronic, with no zero-point energy unless they say so. The slab is Al48Ni36, with its lowest 48 atoms held, in a cell of 1.00 nm² by 27.5 Å, with a dipole correction. Its k-mesh is 2×2 shifted for structures and 3×3 shifted for energies, which are extrapolated from a Gaussian smearing of 0.2 eV. Each energy had a search for lower electronic states. rev-vdW-DF2's also tested for a magnet, and the other methods have spin only where it found one. Free molecules and solids were relaxed in rev-vdW-DF2 too, in cells and meshes of their own, and each method has one cutoff for them and the slab. Atoms count as bonded within 1.22 times the sum of their covalent radii plus 0.1 Å, and hollows of different stacking aren't told apart. Wavenumbers are with the slab held still, so by the reduced mass the stretch of a bond to one of its atoms is too low, by up to about half where that atom is much the lighter.", "search": "The learned potential PET-MAD relaxed 112 starts, which were made by docking it at random sites. It then tried 96 changes to the lowest. Another learned potential relaxed 144 more starts. DFT relaxed 3 of the proposed structures.", "known_errors": ["Against 9 binding energies of H, O and small molecules on Ru, Rh and Ir, derived from measurements, the mean absolute error was 0.33 eV (29% of the mean size) in rev-vdW-DF2, 0.49 (43%) in r²SCAN+rVV10, 0.33 (29%) in optB88-vdW and 0.29 (25%) in RPBE. In rev-vdW-DF2, all of them were too strong. RPBE's error is mostly that of NH₃ and two alkanes, which it binds too weakly or not at all. In rev-vdW-DF2, 7 differences between them of over 0.2 eV (0.61 on average) were 25% off, and 100% had the right sign. So rev-vdW-DF2 missed our pass mark (0.2 eV and 25%, with differences under 50% off and 85% right in sign). Trends between faces are barely tested. No measured case had a halogen, a precursor or a large ligand, or was on Mo or a compound.", "In all 26 whole reactions that were checked against tabulated enthalpies (of metal halides, carbonyls and RuO₄), all four methods put the way from the gaseous precursor to the film too far uphill, by a mean 1.6 to 1.9 eV a molecule (47% to 57% of the mean size). Their spread doesn't show this error, and how it's shared among the steps is unknown.", "A random 75 early fragments were searched again, about three times as hard and from another seed. In rev-vdW-DF2 that found a state over 0.1 eV lower (3% of a mean formation energy) in 6 of them, by at most 0.8 eV. The larger ones among them had had about 50 to 65 starts on PET-MAD, where later ones have 112."], "first_starts_that_became_something_else_on_PET-MAD": {"Al(Me-amd)* + I*": 33}, "formation_energy_eV": {"reaction": "Al(solid) + 4 CH4(g) + 2 NH3(g) + HI(g) → Al(Me-amd)I* + 7 H2(g)", "rev-vdW-DF2": -0.56, "r²SCAN+rVV10": -0.21, "optB88-vdW": -0.97, "RPBE": 2.0, "range": "2.97 eV, 318% of their mean size (0.76 eV without RPBE)", "signs": "differ, but only by RPBE's"}, "in_rev-vdW-DF2": {"bonded": "Al to 3 Al; N to 1 Al (×2); C to 1 Al", "bonds_to_the_slab_Å": {"Al1–Al(s)": [2.5, 3.12, 3.13], "N6–Al(s)": [2.0], "C7–Al(s)": [2.04], "N12–Al(s)": [2.0]}, "own_bonds_Å": {"Al1–N6": 1.96, "C2–N6": 1.48, "Al1–C7": 2.51, "N6–C7": 1.56, "C7–C8": 1.52, "Al1–N12": 1.96, "C7–N12": 1.56, "N12–C13": 1.48, "Al1–I17": 2.54}, "bader_charge_e": "not given, as its basins were doubtful", "work_function_eV": {"clean": 4.22, "with_it": 4.33}, "largest_move_of_a_slab_atom_Å": 0.17, "poses_and_their_eV_above_it_on_the_structures_mesh": [["Al to 3 Al; N to 1 Al (×2); C to 1 Al", 0.0], ["Al to 4 Al; N to 2 Al; C to 1 Al; N to 1 Al", 0.27]], "structure_Å": "Al1 0.00 0.00 2.26; C2 1.35 2.58 2.93; H3 1.45 2.21 3.96; H4 2.20 3.25 2.70; H5 0.43 3.18 2.88; N6 1.25 1.48 1.94; C7 2.44 0.47 1.88; C8 3.42 0.66 3.03; H9 4.22 -0.08 2.96; H10 2.96 0.58 4.03; H11 3.90 1.65 2.95; N12 1.71 -0.91 1.95; C13 2.22 -1.89 2.93; H14 3.25 -2.20 2.71; H15 1.58 -2.79 2.88; H16 2.17 -1.51 3.96; I17 -0.84 -0.15 4.65; Al(s) 1.55 -1.65 0.10; Al(s) 0.81 2.09 0.09; Al(s) -0.97 -0.19 -0.03; Al(s) 3.24 0.62 0.01"}, "doubts": ["Some of these results are doubtful; see the notes after them."], "notes_on_the_results": {"doubts": ["In DFT 1 of its 3 starts didn't stay whole, and the lowest of those became Al(Me-amd)* + I*, so this minimum may be a high and short-lived one, whose energy is no guide to how strongly the face binds it."]}, "run_times": ["a search for a fragment's poses with the learned potential PET-MAD (101 atoms): 736 s on 16 vCPUs (AMD EPYC).", "relaxations with a learned potential, and not DFT (101 atoms): 35 s on one shared H100.", "rev-vdW-DF2 relaxation of a slab, 4 runs (84 to 101 atoms): 53 to 118 s each on 16 vCPUs (AMD EPYC, Intel Xeon).", "rev-vdW-DF2 single point on a slab, with a search for lower electronic states, 3 runs (84 to 101 atoms): 37 to 256 s each on 16 vCPUs (AMD EPYC, Intel Xeon).", "r²SCAN+rVV10 single point on a slab, with a search for lower electronic states, 2 runs (84 to 101 atoms): 130 to 346 s each on 16 vCPUs (AMD EPYC, Intel Xeon).", "optB88-vdW single point on a slab, with a search for lower electronic states, 2 runs (84 to 101 atoms): 73 to 101 s each on 16 vCPUs (AMD EPYC, Intel Xeon).", "RPBE single point on a slab, with a search for lower electronic states, 2 runs (84 to 101 atoms): 40 to 44 s each on 16 vCPUs (AMD EPYC, Intel Xeon).", "rev-vdW-DF2 force constants of an adsorbate by finite differences in the DFT code, 3 runs (101 atoms): 457 to 637 s each on 16 vCPUs (AMD EPYC)."]}